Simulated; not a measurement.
{"formula": "NaTcO4", "space_group": "I4_1/a", "property": "electronic permittivity and Born charges", "method": {"name": "HSE06 perturbation theory, with the ions held, on the structure from r²SCAN", "program": "dft", "known_error": "In our tests of HSE06 on 19 crystals without moments, the electronic permittivity was typically 2% from the measured one, and at worst 35% too low."}, "notes": ["The indices and the reflectance, at normal incidence, hold well below the gap and above the vibrations, and the polarisability is by Clausius and Mossotti's relation. A single permittivity is a mean over directions, and the single index and the reflectance follow from the mean electronic permittivity. The principal indices are listed lowest first, and the birefringence is their spread.", "Tensors have x along a and y in the plane of a and b, and a Born tensor is that of the atom at its site's listed position, with a row for each direction of the field.", "The structure's stability wasn't tested in HSE06.", "The remaining notes are on the crystal's structure and ground state.", "The gap in r²SCAN is typically 20 to 30% too narrow, by our tests."], "caution": "The crystal's structure or ground state is in some doubt; see the notes after the results.", "values": {"electronic_permittivity": 2.97, "refractive_index": 1.72, "principal_refractive_indices": [1.7, 1.7, 1.765], "birefringence": 0.064, "reflectance_below_the_gap": 0.07, "electronic_polarisability_Å3_per_formula_unit": 7.75, "electronic_permittivity_tensor": [[2.89, 0, 0], [0, 2.89, 0], [0, 0, 3.11]], "born_charges_e": [{"site": "Na", "mean": 1.37, "tensor": [[1.42, -0.07, 0], [0.07, 1.42, 0], [0, 0, 1.27]]}, {"site": "Tc", "mean": 3.74, "tensor": [[3.46, 0.25, 0], [-0.25, 3.46, 0], [0, 0, 4.31]]}, {"site": "O", "mean": -1.28, "tensor": [[-0.99, 0.48, -0.59], [0.57, -1.45, 0.58], [-0.52, 0.73, -1.39]]}]}, "structure": {"origin_choice": 2, "cell": {"a": 5.305, "c": 11.659}, "sites": [["Na", "4a", 0, 0.25, 0.125], ["Tc", "4b", 0, 0.25, 0.625], ["O", "16f", 0.133, 0.0177, 0.7078]], "relaxed_in": "r²SCAN", "starting_structure": "a calculated one from the Open Quantum Materials Database"}, "ground_state": {"method": "r²SCAN", "program": "dft", "energy_above_hull_meV_per_atom": 0, "magnetic_order": "none"}, "notes_on_the_results": {"notes": ["The remaining notes are on the crystal's structure and ground state.", "Learned potentials relaxed some other structures of this formula and put them higher, and DFT didn't calculate them, so one may still be lower."]}, "run_times": {"this_property": ["HSE06 single point (12 atoms, 16 k-points): 9 s on 16 vCPUs (AMD EPYC).", "HSE06 DFPT permittivity and Born charges with their ground state (12 atoms, 16 k-points, further k-points of its own for the field's response): 17 s on 16 vCPUs (Intel Xeon).", "Together these used 6.9 vCPU-minutes."]}}